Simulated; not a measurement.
{"formula": "Rb3KAu2As2", "space_group": "Pm", "property": "band gap", "method": {"name": "HSE06, without phonons or spin–orbit coupling, but for the values that name the coupling", "program": "dft", "known_error": "In our tests on 150 semiconductors to which it gave 1 to 4 eV, HSE06 missed the measured gap by 0.3 eV on average, and was up to about 1 eV too narrow in ionic ones."}, "notes": ["The change that spin–orbit coupling makes to the gap is from HSE06 made self-consistent with it.", "In our tests on 16 gaps under 4 eV, HSE06 with the coupling was 0.2 eV narrower than measured on average, and it can be 1 eV narrower in an ionic crystal."], "values": {"band_gap_eV": 1.55, "gap_type": "direct", "valence_top_at": "Γ", "conduction_bottom_at": "Γ", "least_direct_gap_eV": 1.55, "band_gap_with_spin_orbit_eV": 1.47, "least_direct_gap_with_spin_orbit_eV": 1.47}, "structure": {"cell": {"a": 6.307, "b": 6.302, "c": 6.504, "beta": 106.22}, "sites": [["Rb", "1a", 0, 0, 0], ["Rb", "1a", 0.3486, 0, 0.6633], ["Rb", "1b", 0.0581, 0.5, 0.3458], ["K", "1b", 0.7106, 0.5, 0.6796], ["Au", "2c", 0.5289, 0.2503, 0.1771], ["As", "1a", 0.7772, 0, 0.4328], ["As", "1b", 0.2882, 0.5, 0.9138]], "relaxed_in": "r²SCAN+rVV10", "starting_structure": "a calculated one from the Open Quantum Materials Database"}, "ground_state": {"method": "r²SCAN+rVV10", "program": "dft", "energy_above_hull_meV_per_atom": 3, "band_gap_eV": 1.2, "band_gap_with_spin_orbit_eV": 1.11, "magnetic_order": "none"}, "run_times": {"this_property": ["HSE06 single point with band energies (8 atoms, 72 k-points, bands at 3 k-points): 54 s on 16 vCPUs (Intel Xeon).", "HSE06 single point (8 atoms, 20 k-points): 16 s on 16 vCPUs (Intel Xeon).", "HSE06+SOC single point (8 atoms, 20 k-points): 2.3 min on 16 vCPUs (Intel Xeon).", "Together these used 56 vCPU-minutes."]}}